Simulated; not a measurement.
{"formula": "Mg12PdCu6", "space_group": "Im-3", "property": "relaxed structure and formation energy", "method": {"name": "r²SCAN", "program": "dft", "known_error": "On alloys and other crystals with few anions or none in our tests, it missed measured formation enthalpies by 0.05 eV per atom and volumes by 1.5% on average. Its competing phases and elements may have used any of our builds. Put on one zero, their energies agreed within 0.13 meV per atom in nine of ten, but about one magnetic run in fifty ended in another state."}, "notes": ["A learned potential took the relaxation's first steps, and DFT finished it. No distortion of lower symmetry was looked for, except any that an order of spins or orbitals brings, so the crystal may be unstable against one.", "The hull is built from a list of measured and predicted phases of these elements, in the same method. Most of those were relaxed by a learned potential and then loosely by DFT, which in a few left the potential's cell as it was.", "In our tests the cohesive energies of 22 transition metals missed by 0.4 eV per atom on average, and a compound carries its elements' errors in proportion.", "The states at the Fermi level are averaged over about 0.1 eV.", "The formation energy is relative to hcp Mg, fcc Pd (ferromagnetic in r²SCAN, unlike the real metal; the moments lower that metal by about 10 meV per Pd atom) and fcc Cu.", "Our list of phases has no other structure of this formula, so none was compared."], "structure": {"cell": {"a": 8.735}, "sites": [["Mg", "24g", 0, 0.1791, 0.2793], ["Pd", "2a", 0, 0, 0], ["Cu", "12e", 0.1362, 0, 0.5]], "relaxed_in": "r²SCAN", "before_relaxation": {"source": "a calculated one from the Alexandria database", "space_group": "Im-3", "cell": {"a": 8.808}, "sites": [["Mg", "24g", 0, 0.1791, 0.2787], ["Pd", "2a", 0, 0, 0], ["Cu", "12e", 0.1371, 0, 0.5]]}}, "values": {"formation_energy_eV_per_atom": -0.082, "energy_above_hull_meV_per_atom": 91, "cohesive_energy_eV_per_atom": 2.61, "band_gap_eV": 0.0, "states_at_fermi_level_per_eV_per_atom": 0.26, "unenhanced_sommerfeld_coefficient_mJ_per_K2_per_mol_of_atoms": 0.61, "density_g_per_cm3": 3.88, "volume_Å3_per_atom": 17.54, "magnetic_order": "none", "dimensions_of_bonding": 3, "is_polar": false, "nearest_neighbours_Å": {"Cu–Cu": 2.38, "Mg–Cu": 2.51, "Mg–Pd": 2.9}, "neighbours": {"Mg": "4 Cu (1 at 2.51, 2 at 2.75 and 1 at 3.07 Å), 1 Pd at 2.90 Å and 5 Mg (4 at 3.03 and 1 at 3.13 Å)", "Pd": "12 Mg at 2.90 Å [icosahedron]", "Cu": "1 Cu at 2.38 Å and 8 Mg (2 at 2.51, 4 at 2.75 and 2 at 3.07 Å)"}, "lowest_mixture_of_other_formulas": [{"formula": "Mg8PdCu3", "space_group": "P2", "share_of_atoms": 0.632, "formation_energy_eV_per_atom": -0.213, "structure_is_by_analogy": true}, {"formula": "Mg2Cu", "space_group": "Fddd", "share_of_atoms": 0.263, "formation_energy_eV_per_atom": -0.095, "structure_is_from": "the Materials Project"}, {"formula": "MgCu2", "space_group": "Fd-3m", "share_of_atoms": 0.105, "formation_energy_eV_per_atom": -0.126, "structure_is_from": "the Materials Project"}], "energy_above_that_mixture_meV_per_atom": 91}, "notes_on_the_results": {"notes": ["No lower state came from starting with parallel spins."]}, "run_times": {"relaxation_and_ground_state": ["The learned potential PET-MAD, first guess at the structure, which DFT may not use (19 atoms): 10 s on 4 vCPUs (Intel Xeon).", "r²SCAN single point, 5 runs (19 atoms): from 14 s (3×3×3 k-mesh, spin-polarised) to 38 s (5×5×5 k-mesh, spin-polarised, light settings) on 4 vCPUs (Intel Xeon), summing to 2.1 min.", "r²SCAN relaxation (19 atoms, 5×5×5 k-mesh, 4 steps): 12 s on 16 vCPUs (Intel Xeon).", "r²SCAN single point with band energies (19 atoms, 6×6×6 k-mesh, bands at 59 k-points): 19 s on 16 vCPUs (Intel Xeon).", "Together these used 17 vCPU-minutes."]}}